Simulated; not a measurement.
{"formula": "Sc3As", "space_group": "Cmcm", "property": "orbital make-up of the electronic states", "method": {"name": "r²SCAN, with Löwdin's projections of the states", "program": "our DFT code", "known_error": "In our tests on 61 crystals, our DFT code and VASP agreed within 0.05 eV on a centre and 1 point on a share nine times in ten, but another choice of orbitals often changes a share by 10 to 60% of itself, and typically moves a centre by 0.1 eV, or by 0.3 for an early metal's d and 0.7 for a metal's p."}, "notes": ["Our DFT code projects the states on free atoms' orbitals, made orthogonal by Löwdin's method, and our own script averages over energy, so counts and shares are approximate.", "A shell's centre is the mean energy of the middle 80% of its filled states, over all its element's atoms, and its marks are the means around their 10% and 90% points. Its count includes its share of the bonds, so a formally empty shell has one too.", "Energies are from the Fermi level, and states are counted down to −17 eV. A shell may have gaps between its marks, so its centre is a mean and needn't be a level. Weight in a distant band can pull a mark far out, and the centre too.", "Densities of states are of both spins, and are converged to about 5%, except beside narrow peaks and in dips. Those at the Fermi level are averaged over about 0.1 eV, so beside a steep edge they take in its tail.", "The rest of the states lies in shells that aren't named, such as most elements' outer s, or in no orbital, as between the atoms. Most metals' empty p shells aren't projected on, so their neighbours' counts and shares take in part of that weight.", "The d shell of Sc is wide enough to take in part of the neighbours' states, so its weight in the filled states and at the Fermi level can be too high."], "caution": "The crystal's structure or ground state is in some doubt; see the notes after the results.", "structure": {"cell": {"a": 3.734, "b": 11.021, "c": 8.387}, "sites": [["Sc", "4c", 0, 0.0639, 0.25], ["Sc", "8f", 0, 0.3623, 0.0523], ["As", "4c", 0, 0.7555, 0.25]], "relaxed_in": "r²SCAN", "starting_structure": "a calculated one from the Alexandria database"}, "values": {"filled_shells": {"Sc 3d": {"electrons_per_atom": 1.9, "centre_eV": -1.42, "lower_mark_eV": -4.7, "upper_mark_eV": -0.3}, "As 4s": {"electrons_per_atom": 1.6, "centre_eV": -11.69, "lower_mark_eV": -12.1, "upper_mark_eV": -10.0}, "As 4p": {"electrons_per_atom": 4.1, "centre_eV": -3.77, "lower_mark_eV": -5.0, "upper_mark_eV": -2.0}}, "states_at_the_fermi_level_per_eV_per_atom": 0.75, "mean_states_per_eV_per_atom_in_ranges_from_the_fermi_level": {"−1.5 to 0 eV": 0.81, "−0.3 to 0 eV": 0.62, "0 to 0.3 eV": 0.84, "0 to 1.5 eV": 1.06}, "shares_at_the_fermi_level_percent": {"Sc 3d": 87, "As 4p": 2, "the rest": 10}, "states_at_the_fermi_level_per_eV_per_atom_of_its_element": {"Sc 3d": 0.88, "As 4s": 0.007, "As 4p": 0.074}}, "ground_state": {"method": "r²SCAN", "program": "our DFT code", "energy_above_hull_meV_per_atom": 1, "magnetic_order": "antiferromagnetic"}, "notes_on_the_results": {"notes": ["Within 1.5 eV of the Fermi level the density of states, per eV and atom and averaged over about 0.1 eV, is highest (1.27) at +0.45 eV. Within 1.5 eV of the Fermi level it is lowest (0.47) at −0.30 eV.", "The remaining notes are on the crystal's structure and ground state.", "DFT often gives a metal weak moments that the real one lacks, so this one's may not be real."]}, "run_times": {"this_property": ["Our DFT code, r²SCAN single point with density of states (16 atoms, 200 k-points, 864-point k-mesh for the density of states, spin-polarised): 2.7 min on 16 vCPUs (AMD EPYC)."]}}